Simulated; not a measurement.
{"reaction": "CaBr2 → CaBr + Br", "what": "Loss of Br from calcium dibromide as a radical, in the gas", "about": "Each species is calculated as one uncharged molecule in vacuum, in its lowest form found, whatever its form in a real solid, liquid or vapour. Molecules are chosen to fill series, and some have never been made.", "series": ["Loss of Br from MBr2 as a radical, in the gas", "Loss of X from CaX2 as a radical, in the gas"], "method": {"program": "The DFT code, in Gaussian basis sets, with all electrons and scalar relativity (X2C).", "structures": "Shapes, conformers and spins were searched with the learned potential OrbMol-v2. The lowest few of each spin were then relaxed in PBE0-D3(BJ), which also gave the harmonic vibrations. That used x2c-TZVPPall on C and H, and the energies' basis on other atoms.", "energies": "Single points on those structures, each with a search for lower electronic states, in x2c-TZVPPall (quadruple zeta from K on) with added diffuse functions, and with no counterpoise correction. Open shells are unrestricted, and so is a singlet where that lowers it. Each species has the spin that is lowest in ωB97M-V, which is the main method. ωB97M(2) is a double hybrid.", "CCSD(T)": "On restricted Hartree–Fock orbitals, in x2c-TZVPPall, plus MP2's change on going to x2c-QZVPPall with added diffuse functions. Hf to Hg instead have cc-pwCVTZ-PP and cc-pwCVQZ-PP, with core potentials. The valence is correlated, with any shells just under it, and the rest is frozen. It isn't extrapolated to a complete basis.", "thermal_terms": "An ideal gas at 1 bar, of rigid rotors with PBE0-D3(BJ)'s unscaled harmonic vibrations. The entropy of modes under about 100 cm⁻¹ is damped by Grimme's formula. Only one conformer counts, so entropies and free energies of floppy molecules are rough. All the methods share these terms, and the spin–orbit shift.", "charges_and_bond_orders": "Intrinsic charges and spin populations come from the DFT code's own form of intrinsic atomic orbitals, and bond orders are Wiberg–Mayer indices in similar orbitals.", "spin_orbit_coupling": "Only degenerate radicals' first-order lowering is counted, from their PBE0 orbitals, or for a free atom from the DFT code's built-in PBE atom."}, "check_against_measurements": "This reaction counts as unchecked, as the check had too few cases like it. On 36 measured main-group bond enthalpies (nearly all to H, halogens or alkyls, and none of them to Ga or In), ωB97M-V is off by a mean of 10 kJ/mol (3.1%), and passes the marks that were set beforehand.", "check_of_the_search": "Of 139 random reactions that were searched again, with 2.5 times the effort and other random starts, 0 of 263 species and 2 of 32 saddles came out over 4 kJ/mol lower. The largest fall in a barrier was 41 kJ/mol (13%). The reaction enthalpies moved by a mean of 0.1 kJ/mol (0.04%). That leaves out 1 whose repeat hadn't ended.", "products_less_reactants": {"enthalpy_at_298_K_kJ_per_mol": {"ωB97M-V": 425.7, "PBE0-D3(BJ)": 418.8, "r²SCAN-D4": 431.4, "ωB97M(2)": 415.2, "CCSD(T)": 422.3}, "agreement": "The 5 values agree on its sign. They span 16 kJ/mol, or 4% of ωB97M-V's.", "its_parts_kJ_per_mol": {"ωB97M-V electronic energy": 442.7, "spin–orbit shift": -15.4, "PBE0-D3(BJ) zero-point energy": -1.7, "heating to 298 K": 0.2}, "PBE0-D3(BJ)_entropy_at_298_K_J_per_mol_K": 121, "ωB97M-V_Gibbs_energy_at_1_bar_kJ_per_mol": {"298 K": 390, "500 K": 363, "700 K": 336}, "D3(BJ)_dispersion's_part_of_PBE0's_value_kJ_per_mol": 1.5}, "the_broken_bond_in_PBE0-D3(BJ)": {"ligand": "Br", "distances_Å": {"Ca–Br": 2.6}, "bond_order": 0.4, "relaxed_force_constant_N_per_m": 130, "ligand's_intrinsic_charge_e": -0.89, "ligand's_Bader_charge_e": -0.8, "electronic_energy_to_part_the_unrelaxed_fragments_kJ_per_mol": 435, "their_relaxation_afterwards_kJ_per_mol": {"the rest": 0, "the ligand": 0}}, "ceilings_on_the_rate": {"method": "A rough ceiling, as no path was searched: the equilibrium constant, times the rate at which the two products would rejoin if every collision of hard spheres 5 Å across did so, and at most kT/h. A barrier to rejoining, a change of spin or the need to line up makes the real rate lower, perhaps by powers of ten. It's the forward rate alone, in the high-pressure limit, so a small molecule at a reactor's pressure can be far slower, and a surface far faster. The rates aren't checked against measurements, and an error of 10 kJ/mol changes one 8-fold at 300 °C. The methods share their entropies, whose error can be tenfold too, and isn't in the spread.", "200 °C": {"log10_of_the_rate_per_s": {"ωB97M-V": -30.7, "PBE0-D3(BJ)": -30.0, "r²SCAN-D4": -31.4, "ωB97M(2)": -29.6, "CCSD(T)": -30.4}, "spread_across_methods_in_powers_of_ten": 1.8, "in_ωB97M-V": {"set_by": "the products' parting", "ΔH_kJ_per_mol": 425, "log10_of_the_prefactor_of_exp(−ΔH/RT)_per_s": 16.2}}, "300 °C": {"log10_of_the_rate_per_s": {"ωB97M-V": -22.5, "PBE0-D3(BJ)": -21.9, "r²SCAN-D4": -23.0, "ωB97M(2)": -21.5, "CCSD(T)": -22.2}, "spread_across_methods_in_powers_of_ten": 1.5, "in_ωB97M-V": {"set_by": "the products' parting", "ΔH_kJ_per_mol": 425, "log10_of_the_prefactor_of_exp(−ΔH/RT)_per_s": 16.2}}, "400 °C": {"log10_of_the_rate_per_s": {"ωB97M-V": -16.7, "PBE0-D3(BJ)": -16.2, "r²SCAN-D4": -17.2, "ωB97M(2)": -15.9, "CCSD(T)": -16.5}, "spread_across_methods_in_powers_of_ten": 1.3, "in_ωB97M-V": {"set_by": "the products' parting", "ΔH_kJ_per_mol": 424, "log10_of_the_prefactor_of_exp(−ΔH/RT)_per_s": 16.2}}}, "species": [{"species": "CaBr2", "name": "calcium dibromide", "formula": "Br2Ca", "spin": "singlet", "starts_relaxed": {"by the learned potential": 8, "by DFT, until clearly higher": 3}, "in_PBE0-D3(BJ)": {"bonds_to_the_centre": [{"ligand": "Br", "count": 2, "distances_Å": {"Ca–Br": 2.6}, "bond_order": 0.4, "relaxed_force_constant_N_per_m": 130, "ligand's_intrinsic_charge_e": -0.89}], "angles_degrees": {"Br–Ca–Br": [180]}, "centre's_charge_e": {"intrinsic": 1.79, "Bader": 1.61}, "dipole_moment_D": 0.01, "highest_filled_level_eV": -7.89, "orbital_gap_eV": 5.67, "zero_point_energy_kJ_per_mol": 3.5, "entropy_at_298_K_J_per_mol_K": 307, "strongest_harmonic_infrared_bands_[cm⁻¹,km/mol]": [[355, 177]], "atoms_Å": "Ca 0.000 0.000 0.000; Br 2.431 -0.222 0.894; Br -2.432 0.220 -0.893"}}, {"species": "CaBr", "name": "calcium monobromide", "formula": "BrCa", "spin": "doublet", "⟨S²⟩_in_ωB97M-V": 0.75, "starts_relaxed": {"by the learned potential": 8, "by DFT, until clearly higher": 1}, "in_PBE0-D3(BJ)": {"bonds_to_the_centre": [{"ligand": "Br", "count": 1, "distances_Å": {"Ca–Br": 2.578}, "bond_order": 0.4, "relaxed_force_constant_N_per_m": 130, "ligand's_intrinsic_charge_e": -0.93}], "centre's_charge_e": {"intrinsic": 0.93, "Bader": 0.81}, "centre's_intrinsic_spin_population": 0.93, "dipole_moment_D": 4.02, "highest_filled_level_eV": -4.47, "orbital_gap_eV": 2.24, "zero_point_energy_kJ_per_mol": 1.7, "entropy_at_298_K_J_per_mol_K": 253, "strongest_harmonic_infrared_bands_[cm⁻¹,km/mol]": [[287, 38]], "atoms_Å": "Ca 0.000 0.000 0.000; Br -2.136 0.670 1.279"}}, {"species": "Br", "name": "bromine atom", "formula": "Br", "smiles": "[Br]", "spin": "doublet", "⟨S²⟩_in_ωB97M-V": 0.752}], "run_times": ["search over shapes, conformers and spins, with the learned potential OrbMol-v2, 2 runs (2 to 3 atoms): 8 to 13 s each on 4 vCPUs (AMD EPYC, Intel Xeon).", "PBE0-D3(BJ) relaxations and vibrations, in the DFT code, 3 runs (1 to 3 atoms): 7 to 125 s each on 4 vCPUs (AMD EPYC, Intel Xeon).", "single points in four functionals, with PBE0's charges and bond orders, in the DFT code, 3 runs (1 to 3 atoms): 12 to 55 s each on 4 vCPUs (AMD EPYC, Intel Xeon).", "CCSD(T) in a triple-zeta basis, and MP2 in a quadruple-zeta one, in the DFT code (3 atoms): 9 s on 8 vCPUs (AMD EPYC).", "CCSD(T) in a triple-zeta basis, and MP2 in a quadruple-zeta one, in the DFT code, 2 runs (1 to 2 atoms): 4 to 17 s each on 4 vCPUs (AMD EPYC).", "PBE0-D3(BJ) single points of the two unrelaxed fragments, in the DFT code (2 atoms): 10 s on 4 vCPUs (AMD EPYC)."]}